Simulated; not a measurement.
{"formula": "Pr3Sn", "space_group": "Pm-3m", "property": "Mössbauer parameters", "of": {"nucleus": "119Sn"}, "method": {"name": "r²SCAN", "program": "our DFT code", "known_error": "In our tests its isomer shifts missed 27 measured ones by 0.12 mm/s on average, and its splittings were typically a quarter off, and too large for tin(II)."}, "notes": ["The parameters are for atoms at rest. Velocities are for the γ ray of 23.87 keV.", "The isomer shift is against CaSnO₃ or SnO₂, from the density at the nucleus by a straight line that is fitted to the measured shifts of 27 sites. How well it ranks similar crystals hasn't been tested. Any hyperfine field from the 4f moments of Pr is left out.", "The values leave out spin–orbit coupling.", "The remaining notes are on the crystal's structure and ground state.", "Pr is calculated as trivalent, with its 4f electrons held in the core, so their moment and levels are left out. Its PAW file is pslibrary's, regenerated with an added f projector that was set by agreement with VASP.", "The ground state's values with spin–orbit coupling are our DFT code's without it, plus the changes that VASP finds in r²SCAN, since our DFT code can't add it with our PAW files that hold 4f electrons in the core."], "caution": "The crystal's structure or ground state is in some doubt; see the notes after the results.", "values": {"sites": {"Sn": {"isomer_shift_mm_per_s": 1.74, "quadrupole_splitting_mm_per_s": 0}}}, "structure": {"cell": {"a": 4.991}, "sites": [["Pr", "3c", 0, 0.5, 0.5], ["Sn", "1a", 0, 0, 0]], "relaxed_in": "r²SCAN", "starting_structure": "a measured one from the Crystallography Open Database"}, "ground_state": {"method": "r²SCAN", "program": "our DFT code", "energy_above_hull_meV_per_atom": 26, "magnetic_order_without_4f_moments": "none", "kind_of_order_is_decided_in_this_method": false}, "notes_on_the_results": {"notes": ["By Löwdin's projections, Sn's valence shell holds 1.38 s and 3.09 p electrons. These counts move charge from anions to cations, so they compare only between sites with like neighbours, and to about 0.03 electron. In a few test crystals an s electron was worth about +3.6 mm/s of shift, and a p electron −0.4.", "The remaining notes are on the crystal's structure and ground state.", "Learned potentials relaxed some other structures of this formula and put them higher, and DFT didn't calculate them, so one may still be lower.", "A rougher run with a net moment of 1 μB held in the primitive cell lay 6.5 meV per atom lower, so a state with moments probably lies lower."]}, "run_times": {"this_property": ["Our DFT code, r²SCAN single point with electric field gradients, 2 runs (4 atoms): 11 s (3,456 k-points) and 19 s (8,788 k-points) on 4 vCPUs (Intel Xeon).", "Our DFT code, r²SCAN single point (4 atoms, 13×13×13 k-mesh, spin-polarised): 63 s on 4 vCPUs (Intel Xeon).", "Together these used 6.2 vCPU-minutes."]}}